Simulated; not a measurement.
{"formula": "Ba3SrRh2O9", "space_group": "P-3m1", "property": "magnetocrystalline anisotropy and orbital moments", "method": {"name": "r²SCAN with spin–orbit coupling, by second variation with a local stand-in for r²SCAN's exchange–correlation kernel in the spins' response", "program": "dft", "known_error": "On 20 ferromagnetic metals in our tests, given their measured structures and orders, it had the measured easy direction for 15 and the anisotropy constant within a factor of two for 10, but another order can reverse its sign."}, "notes": ["These values belong to the calculated collinear order, which may well not be the real one, and another order would have others.", "The finest k-mesh has 1,920 points, with 126 empty bands and a smearing of 0.1 eV.", "An element's sites are numbered as they come in the structure.", "The remaining notes are on the crystal's structure and ground state.", "Without a U, r²SCAN can turn an insulating oxide or halide with moments into a metal.", "r²SCAN can give a metal moments that are too large, or that the real one lacks, and can choose the wrong order."], "caution": "The crystal's structure or ground state is in some doubt; see the notes after the results.", "values": {"anisotropy_constant_MJ_per_m3": null}, "structure": {"cell": {"a": 5.856, "c": 7.378}, "sites": [["Ba", "1a", 0, 0, 0], ["Ba", "2d", "1/3", "2/3", 0.3162], ["Sr", "1b", 0, 0, 0.5], ["Rh", "2d", "1/3", "2/3", 0.8457], ["O", "3e", 0.5, 0, 0], ["O", "6i", 0.1813, 0.8187, 0.6968]], "relaxed_in": "r²SCAN", "starting_structure": "a calculated one from the Alexandria database"}, "ground_state": {"method": "r²SCAN", "program": "dft", "energy_above_hull_meV_per_atom": 2, "magnetic_order": "ferromagnetic", "kind_of_order_is_decided_in_this_method": false}, "notes_on_the_results": {"notes": ["None of the figures below is given as a value, since it is an oxide or a halide that comes out as a metal, which is often false and then spoils the anisotropy.", "Spin–orbit coupling is added to the collinear state by second variation. In r²SCAN the spin moments within atomic spheres are Rh 0.91, O1 0.24, O2 0.13 μB. The net spin moment gives μ₀M = 0.21 T.", "The spins come out lying in the plane at right angles to c. Along c they cost 0.047 meV per magnetic atom more, so K = −0.068 MJ/m³, to within about 0.011 from the k-points and their smearing.", "Orbital moments within atomic spheres, in second variation, with the spins along c and then along a, and positive where parallel to the atom's spin: Rh 0.039 and 0.040; O1 0.006 and 0.006; O2 0.006 and 0.006 μB.", "The remaining notes are on the crystal's structure and ground state.", "The magnetic order is undecided, since the lowest states are too close to rank with confidence.", "The Rh ions lie on a symmetry axis and, by a rough count from the net moment, may have their d level partly filled, and no run started from a Jahn–Teller distortion that alternates from ion to ion. So r²SCAN could have missed a gap that needs such a distortion, or an order of the orbitals or charges.", "The ground state leaves out spin–orbit coupling, which is strong on Rh, and can change or remove the moments, and with them the order and any gap."]}, "run_times": {"this_property": ["r²SCAN single point with force-theorem magnetic anisotropy, 2 runs (15 atoms, 240 k-points, spin-polarised): 35 s and 1.8 min (1,920-point k-mesh for the non-self-consistent bands) on 16 vCPUs (AMD EPYC).", "pymatgen, Ewald sums of magnetic dipoles: 1 s on 4 vCPUs (Intel Xeon).", "Together these used 38 vCPU-minutes."]}}